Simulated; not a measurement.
{"formula": "Ga4AlSb5", "space_group": "R3m", "property": "point defect", "of": {"defect": "Mg on Al's site"}, "method": {"name": "r²SCAN+rVV10 supercell at one k-point, searched from several starting structures in PBEsol, corrected for its size, and set against HSE06's band edges", "program": "VASP 6.6.1, with our DFT code for the band edges and the permittivity, and pydefect 0.10.1 for the correction", "known_error": "Twenty-four acceptors' levels were 0.26 eV from measured ones on average, and mostly too deep; formation energies were 0.5 eV off for Schottky and Frenkel pairs, nearly all in halides, and a like calculation of neutral oxygen vacancies was 0.8 eV off."}, "notes": ["Charges from +1 to −1 were calculated, in a supercell of 70 atoms whose images lie 11.4 Å apart. There, at one mean-value k-point, away from Γ, VASP relaxed eight defect structures with PBEsol, and then, with r²SCAN+rVV10, the best at each charge that the defect held. A relaxation stops, often at its first step in the second functional, once it is predicted to gain under 4 meV more in the first or 8 meV in the second, and that gain is counted. One that runs out of steps may have up to 50 meV left. The size correction (after Kumagai and Oba) uses a static permittivity of 15.0 to 15.2 by axis.", "Only the nearest neighbours are listed, so longer bonds may be left out.", "The remaining notes are on the crystal's structure and ground state.", "Without spin–orbit coupling, a narrow gap in r²SCAN+rVV10 of a compound of Sb, Te, Hg or Tl can be too wide as well as too narrow.", "With spin–orbit coupling a gap in r²SCAN+rVV10 is usually too narrow, so it needn't be nearer the real one than the gap without."], "structure": {"cell": {"a": 4.325, "c": 52.961}, "sites": [["Ga", "3a", 0, 0, 0], ["Ga", "3a", 0, 0, 0.2004], ["Ga", "3a", 0, 0, 0.3998], ["Ga", "3a", 0, 0, 0.6002], ["Al", "3a", 0, 0, 0.8], ["Sb", "3a", 0, 0, 0.0499], ["Sb", "3a", 0, 0, 0.2503], ["Sb", "3a", 0, 0, 0.4498], ["Sb", "3a", 0, 0, 0.6501], ["Sb", "3a", 0, 0, 0.8504]], "relaxed_in": "r²SCAN+rVV10", "starting_structure": "a guess, made by putting other elements into another crystal's structure, and relaxing or resizing it with learned potentials"}, "values": {"host_band_gap_eV": 0.96, "stable_charges": [0, -1], "transition_levels": [{"charges": "0/-1", "above_valence_band_eV": 0.02, "below_conduction_band_eV": 0.94, "kind": "shallow acceptor"}], "formation_energy_with_fermi_level_at_valence_band_top_eV": {"0": 0.76, "-1": 0.78}, "formation_energy_with_fermi_level_in_mid_gap_eV": 0.3, "growth_for_these_energies": {"favours_the_defect": "most", "chemical_potentials_from_elements_at_0_K_eV": {"Mg": -0.82, "Al": -0.47}, "in_equilibrium_with": ["elemental Sb", "solid AlSb from the Materials Project", "solid Mg₃Sb₂ from the Materials Project"]}}, "ground_state": {"method": "r²SCAN+rVV10", "program": "our DFT code", "energy_above_hull_meV_per_atom": 1, "magnetic_order": "none"}, "notes_on_the_results": {"notes": ["Aligned by the mean electrostatic potential, HSE06's valence-band top lies 0.15 eV below r²SCAN+rVV10's, and its conduction-band bottom 0.21 eV above r²SCAN+rVV10's, whose gap is 0.60 eV with the supercell's settings. These values leave out spin–orbit coupling, which narrows the ground state's gap by 0.21 eV. Unless it is said below, a deep level stays put while those edges move, so its depth changes by that edge's shift.", "The level (0/−1) is shallow: no deeper state of its hole was found by a search that began in PBEsol, and a hydrogen-like model with a calculated band mass of 0.31 free-electron masses binds it by roughly 0.019 eV.", "At a charge of −1, it has 4 Sb at 2.72 to 2.75 Å, where Al had 4 Sb at 2.66 Å.", "With the Fermi level less than 0.18 eV below the conduction-band bottom its energy is below zero, so it would form until it had pushed the Fermi level back."]}, "run_times": {"this_property": ["Our DFT code, r²SCAN single point, 2 runs (10 atoms): 9 s (49 k-points) and 15 s (169 k-points) on 4 vCPUs (AMD EPYC).", "Our DFT code, r²SCAN single point with band energies, 3 runs (10 atoms, 100 k-points): from 14 s (bands at 7 k-points) to 27 s (bands at 55 k-points) on 4 vCPUs (AMD EPYC), summing to 57 s.", "Our DFT code, HSE06 single point with band energies (10 atoms, 64 k-points, bands at 2 k-points): 2.0 min on 16 vCPUs (AMD EPYC).", "Our DFT code, r²SCAN DFPT Γ-point phonons, permittivity and Born charges with their ground state (10 atoms, 169 k-points, further k-points of its own for the field's response): 4.4 min on 16 vCPUs (AMD EPYC).", "pydefect, finite-size charge corrections, 7 runs: 2 to 3 s each on 4 vCPUs (AMD EPYC), summing to 15 s.", "Its runs, timed or not, include those on the perfect crystal, and any on an element, but not those behind its hull of competing phases."]}}